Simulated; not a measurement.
{"formula": "Sr2MnReO6", "space_group": "P2_1/c", "property": "band gap", "method": {"name": "HSE06, without phonons or spin–orbit coupling", "program": "dft", "known_error": "In our tests on 44 magnetic insulators of 3d metals, HSE06 missed the measured gap, mostly an edge of absorption, by 0.7 eV on average, and was usually too wide."}, "notes": ["Those differ slightly, which adds to the error of any difference between the runs, and can by itself fail a check.", "The least direct gap is taken within one spin.", "HSE06's band edges were sought on its k-mesh, at points where the ground state's bands lie at or near their edges, and where its own levels pointed to a narrower gap. So a place that symmetry doesn't fix is usually taken from those bands, and is only rough.", "HSE06 with spin–orbit coupling isn't set up here for magnets.", "Spin–orbit coupling, which is left out, may change this gap.", "An atomic sphere holds only a third to three quarters of a 4d or 5d ion's spin.", "Coordinates of k are in the reciprocal axes of the conventional cell.", "The remaining notes are on the crystal's structure and ground state.", "The magnetic orders were compared without spin–orbit coupling, which is strong on Re, and can change which is lowest.", "r²SCAN+U can choose the wrong magnetic order, or give one to a crystal that really has none."], "caution": "Some of these results are doubtful; see the notes after them.", "structure": {"cell": {"a": 5.651, "b": 5.638, "c": 9.839, "beta": 125.31}, "sites": [["Sr", "4e", 0.2513, 0.027, 0.748], ["Mn", "2a", 0, 0, 0], ["Re", "2d", 0.5, 0, 0.5], ["O", "4e", 0.205, 0.0076, 0.2622], ["O", "4e", 0.2589, 0.705, 0.0301], ["O", "4e", 0.332, 0.2334, 0.0292]], "relaxed_in": "r²SCAN+U (U = 1.7 eV on Mn)", "starting_structure": "a calculated one from the Open Quantum Materials Database"}, "values": {"band_gap_eV": 0.94, "gap_type": "indirect", "valence_top_at": "zone-boundary point k = (0.5, 0, −1)", "conduction_bottom_at": "Γ", "least_direct_gap_eV": 1.1, "least_direct_gap_at": "near k = (0, 0, 0.44)", "band_gap_with_spin_orbit_eV": null, "sizes_of_the_largest_moments_within_atomic_spheres_μB": {"Mn": 4.16, "Re": 0.38}}, "ground_state": {"method": "r²SCAN+U", "program": "dft", "energy_above_hull_meV_per_atom": 0, "band_gap_eV": 0.0, "band_gap_with_spin_orbit_eV": 0.0, "magnetic_order": "ferrimagnetic"}, "notes_on_the_results": {"notes": ["Both edges belong to the minority spin.", "HSE06 can hold up moments and open a false gap in a compound of a 4d or 5d metal that is really a metal, as many ruthenates and molybdates are.", "The structure was relaxed as a metal's, since r²SCAN+U leaves it no gap.", "The remaining notes are on the crystal's structure and ground state.", "The crystal comes out as a metal with its U, which suits insulators: a U favours moments, and an order of charges or orbitals that would open a gap can be missed."]}, "run_times": {"this_property": ["HSE06 single point with band energies, 2 runs (20 atoms, 75 k-points, spin-polarised): 2.8 min (bands at 13 k-points) and 3.0 min (bands at 8 k-points) on 16 vCPUs (AMD EPYC).", "PBEsol+U single point, 2 runs (20 atoms, 12 k-points, spin-polarised): 10 to 11 s each on 4 vCPUs (AMD EPYC).", "PBEsol+U search for the lowest filling of the orbitals (20 atoms, 12 k-points, spin-polarised, light settings): 1.8 min on 4 vCPUs (AMD EPYC).", "HSE06 single point with band energies (20 atoms, 75 k-points, bands at 8 k-points, spin-polarised): 13 min on 16 vCPUs (AMD EPYC).", "Together these used 5.3 vCPU-hours."]}}